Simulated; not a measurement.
{"formula": "BiCoRuO6", "space_group": "P312", "property": "Mössbauer parameters", "of": {"nucleus": "99Ru"}, "method": {"name": "r²SCAN", "program": "dft", "known_error": "In our tests its isomer shifts missed 11 measured ones by 0.06 mm/s on average, of a range of 1.9."}, "notes": ["The parameters are for atoms at rest. Velocities are for the γ ray of 89.4 keV. They are calculated without the U, on the structure and in the magnetic order that r²SCAN+U gave. The coupling is eQVzz, for the excited level's tabulated quadrupole moment Q of +231 mb (Stone, IAEA, INDC(NDS)-0833, 2021).", "The hyperfine field rests on the calculated magnetic order, leaves out its orbital and dipolar parts, which can be as large, and isn't given as a value. In our tests on two oxides, with parallel spins, it was 0.9 and 2.9 times the measured one.", "The isomer shift is against Ru metal, from the density at the nucleus by a straight line that is fitted to the measured shifts of 11 sites. Four of those are complex ions, which we calculated in salts of our own choice. We haven't compared this nucleus's calculated couplings with measured ones.", "Spin–orbit coupling is left out, which can move the gradients at and beside Bi. In our tests it moved some heavy elements' by next to nothing, and Bi's in Bi₂Se₃ by over half.", "The gradients are those of the magnetic state, whose order, uneven filling of the orbitals or slight distortion can give a site a gradient or an asymmetry that the structure's symmetry forbids.", "The gradient at Ru depends on how its open d shell is filled, which spin–orbit coupling, left out here, can change. In our tests on four salts of Fe with nearly degenerate d orbitals, the splittings were mostly 1.6 to 3 times too large.", "The remaining notes are on the crystal's structure and ground state.", "The magnetic orders were compared without spin–orbit coupling, which is strong on Ru, and can change which is lowest.", "r²SCAN+U can choose the wrong magnetic order, or give one to a crystal that really has none."], "caution": "The crystal's structure or ground state is in some doubt; see the notes after the results.", "structure": {"cell": {"a": 5.029, "c": 4.772}, "sites": [["Bi", "1a", 0, 0, 0], ["Co", "1d", "1/3", "2/3", 0.5], ["Ru", "1f", "2/3", "1/3", 0.5], ["O", "6l", 0.0054, 0.3737, 0.2796]], "relaxed_in": "r²SCAN+U (U = 2.3 eV on Co)", "starting_structure": "a calculated one from the Alexandria database"}, "values": {"sites": {"Ru": {"isomer_shift_mm_per_s": 0.12, "quadrupole_coupling_mm_per_s": 0.23, "Vzz_1e21_V_per_m2": 2.92, "asymmetry": 0, "Vzz_axis": "along c", "contact_hyperfine_field_T": null}}}, "ground_state": {"method": "r²SCAN+U", "program": "dft", "energy_above_hull_meV_per_atom": 9, "magnetic_order": "ferromagnetic"}, "notes_on_the_results": {"notes": ["At Ru the calculation gives a contact hyperfine field of −40.6 T, counted as positive along the crystal's net spin moment.", "By Löwdin's projections, Ru's d orbitals hold 5.97 electrons, and dxy + dx²−y² − (dxz + dyz)/2 − dz² is +0.01, with z along the axis of Vzz. These counts move charge from anions to cations, so they compare only between sites with like neighbours, and to about 0.03 electron. A positive imbalance makes Vzz more positive, but uneven p orbitals, which aren't counted, often outweigh it.", "The remaining notes are on the crystal's structure and ground state.", "The crystal comes out as a metal with its U, which suits insulators: a U favours moments, and an order of charges or orbitals that would open a gap can be missed."]}, "run_times": {"this_property": ["r²SCAN single point (9 atoms, 96 k-points, spin-polarised): 19 s on 4 vCPUs (AMD EPYC).", "r²SCAN single point, 2 runs (9 atoms, 1,100 k-points, spin-polarised): 31 to 34 s each on 16 vCPUs (AMD EPYC).", "r²SCAN single point with electric field gradients, 2 runs (9 atoms, spin-polarised): 55 s (13×13×13 k-mesh) and 89 s (4,352 k-points) on 16 vCPUs (AMD EPYC).", "Together these used 57 vCPU-minutes."]}}